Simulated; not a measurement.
{"material": "amorphous Hf₆₇Zr₂₅Zn₈ oxide", "family": "optical oxide films and glasses", "design": {"base": "Hf", "second": "Zn", "second_percent": 8, "third": "Zr", "third_percent": 25, "fourth": null, "fourth_percent": 0}, "nominal_atomic_percent": {"Hf": 22.95, "O": 65.75, "Zn": 2.74, "Zr": 8.56}, "method": "One cell of this glass, which learned potentials quenched from the melt and DFT then relaxed. One cell's values scatter about the glass's. Springs kept the hot anions from pairing. So fast a quench leaves more disorder than a real glass has, and the composition may really crystallise or unmix. VASP then calculated the cells in r²SCAN+rVV10 at one k-point, without spin. A learned potential proposes how the ions follow a strain or a field, and directions in which it slides are pinned. That can leave one cell's modulus a fifth too high. The moduli are Voigt's averages, an upper bound. Neighbours are counted within 1.32 times the cation's usual distance to its three nearest anions, and their means are over the cations. The mean bond length averages each kind of bond's median. The formation energy is from the elements' crystals and molecules, with no correction. The electrons' responses are plain r²SCAN's. The spectrum is of independent electrons on a finer mesh, with the empty bands raised by HSE06's shift. Tauc's line is fitted where α is 30,000 to 200,000 per cm, and no gap is given where it ends well below the cells' lowest transitions. The index is at 633 nm, from ε∞ in a finite field, with that spectrum's dispersion.", "check_against_measurements": {"summary": "Against measurements on dense films and bulk glasses of oxides and oxynitrides, this method's mean error, and its root-mean-square error in a change, were: density 1% low and 5% (45 cases); Young's modulus 18% low and 21% (29 cases); index 1% high and 3% (34 cases); dielectric constant κ 3% low and 37% (76 cases); Tauc gap 13% low and 23% (31 cases, and 1 with no value). Over amorphous materials of all sorts, they were 1% high and 2% for 50 bond lengths, and 1% high and 13% for 53 coordination numbers. No formation energy or thermal conductivity was compared.", "properties": {"density": {"bar": "met", "least_change_taken_as_resolved": "12%"}, "Young's modulus": {"bar": "missed, with an error in a change of 21% (23% among films), against a bar of 11% and 64% for predicting no change", "least_change_taken_as_resolved": "26%"}, "refractive index": {"bar": "missed, with an error in a change of 4.1% among films, against a bar of 3.5% and 19% for predicting no change", "least_change_taken_as_resolved": "7%"}, "dielectric constant κ": {"bar": "missed, with an error in a change of 37% (45% among films), against a bar of 15% and 90% for predicting no change", "least_change_taken_as_resolved": "57%"}, "Tauc gap": {"bar": "missed, with an error in a change of 23%, against a bar of 9% and 39% for predicting no change", "least_change_taken_as_resolved": "26%"}, "mean bond length": {"bar": "missed, with an error in a change of 2.7% among films, against a bar of 2% and 22% for predicting no change", "least_change_taken_as_resolved": "4%"}, "mean coordination number": {"bar": "missed, with an error in a change of 13% (15% among films), against a bar of 10% and 69% for predicting no change", "least_change_taken_as_resolved": "17%"}}}, "atoms_in_the_cell": {"Hf": 23, "O": 66, "Zn": 2, "Zr": 9}, "density_g_per_cm3": 8.153, "youngs_modulus_gpa": 127.963, "mean_coordination": 6.265, "mean_bond_length_angstrom": 2.101, "formation_energy_ev_per_atom": -3.599, "static_dielectric_constant": 19.138, "refractive_index": 2.11, "tauc_gap_ev": 5.247, "bulk_modulus_gpa": 116.09, "shear_modulus_gpa": 48.607, "electronic_dielectric_constant": 4.316, "hse06_gap_between_levels_at_gamma_ev": 5.284, "failures": [], "structure_from_the_learned_potential": {"cubic_cell_side_angstrom": 10.829, "positions_angstrom": {"Hf": [[1.307, 9.417, 9.66], [5.854, 8.141, 0.544], [1.369, 3.497, 2.001], [2.169, 6.303, 5.046], [7.801, 5.95, 9.459], [9.358, 2.053, 3.321], [4.354, 3.734, 3.836], [3.127, 0.684, 2.367], [8.946, 9.647, 3.194], [6.334, 2.957, 9.272], [10.164, 10.07, 5.873], [5.435, 9.947, 8.854], [1.472, 2.636, 5.071], [5.273, 2.176, 6.414], [5.404, 10.08, 3.921], [4.463, 4.758, 0.36], [10.374, 6.792, 7.55], [0.848, 1.235, 7.87], [2.874, 3.88, 8.026], [10.195, 4.051, 10.202], [3.885, 7.212, 7.84], [1.466, 6.207, 10.174], [9.714, 5.084, 4.922]], "O": [[6.056, 5.114, 9.869], [5.919, 3.044, 4.815], [2.84, 1.728, 8.072], [7.58, 2.237, 2.35], [2.747, 5.612, 6.946], [8.099, 6.201, 5.08], [7.158, 2.265, 7.349], [2.703, 8.009, 5.992], [7.845, 1.402, 10.465], [8.261, 3.931, 9.051], [1.174, 4.318, 9.248], [2.16, 1.981, 1.008], [4.433, 6.678, 1.06], [0.18, 9.403, 4.126], [4.991, 3.619, 7.835], [8.555, 5.147, 0.508], [10.296, 2.742, 0.911], [7.084, 10.224, 2.659], [1.299, 7.523, 8.584], [4.85, 8.894, 2.267], [8.26, 6.835, 7.764], [9.892, 8.125, 2.18], [9.528, 0.338, 1.886], [6.306, 10.016, 10.777], [3.289, 10.154, 4.016], [4.047, 5.6, 4.457], [5.131, 1.044, 3.002], [2.859, 2.369, 3.504], [9.805, 0.859, 7.053], [1.782, 10.203, 1.651], [10.172, 2.327, 9.029], [9.163, 0.47, 4.474], [9.628, 2.991, 5.231], [3.252, 4.308, 1.937], [6.004, 3.104, 0.542], [5.041, 7.997, 9.527], [1.343, 0.699, 5.709], [7.75, 7.706, 10.462], [10.107, 6.09, 9.514], [1.014, 3.1, 6.971], [1.311, 10.048, 7.613], [3.2, 10.056, 9.766], [1.13, 4.563, 4.181], [9.871, 8.692, 7.312], [1.064, 0.689, 9.863], [0.185, 6.601, 5.587], [9.044, 4.265, 3.12], [5.285, 1.169, 9.044], [4.385, 0.76, 0.768], [10.005, 9.825, 9.971], [4.875, 0.254, 5.816], [5.732, 8.162, 4.641], [1.312, 7.943, 0.363], [2.459, 7.306, 3.278], [8.435, 9.033, 5.09], [0.676, 5.048, 0.861], [0.489, 2.149, 3.291], [5.656, 4.826, 2.577], [9.707, 4.829, 6.955], [3.681, 3.327, 9.975], [3.346, 5.822, 9.536], [3.418, 3.127, 5.785], [7.026, 9.359, 7.808], [4.114, 9.26, 7.501], [6.857, 7.07, 2.077], [5.551, 6.779, 7.025]], "Zn": [[8.556, 9.094, 8.931], [8.705, 7.012, 1.286]], "Zr": [[4.953, 6.928, 3.083], [6.384, 0.896, 1.193], [2.9, 10.02, 6.058], [7.167, 7.653, 6.138], [9.758, 0.882, 10.779], [3.15, 1.291, 10.095], [7.419, 4.183, 1.922], [9.08, 2.843, 7.262], [1.142, 8.562, 2.438]]}}, "structure_relaxed_by_dft": {"cubic_cell_side_angstrom": 10.758, "positions_angstrom": {"Hf": [[1.343, 9.362, 9.676], [5.823, 8.099, 0.557], [1.338, 3.517, 2.03], [2.15, 6.236, 5.0], [7.758, 5.946, 9.372], [9.308, 2.021, 3.272], [4.38, 3.652, 3.86], [3.057, 0.723, 2.336], [8.863, 9.544, 3.161], [6.306, 2.97, 9.224], [10.077, 10.023, 5.823], [5.396, 9.878, 8.783], [1.431, 2.606, 5.046], [5.201, 2.111, 6.47], [5.31, 10.01, 3.882], [4.445, 4.718, 0.376], [10.359, 6.76, 7.475], [0.842, 1.224, 7.835], [2.863, 3.864, 7.979], [10.119, 4.022, 10.162], [3.84, 7.155, 7.812], [1.46, 6.158, 10.131], [9.647, 5.053, 4.864]], "O": [[6.034, 5.102, 9.82], [5.909, 2.966, 4.873], [2.845, 1.712, 7.989], [7.509, 2.25, 2.369], [2.655, 5.575, 6.905], [7.986, 6.103, 5.003], [7.116, 2.252, 7.322], [2.647, 7.941, 5.93], [7.774, 1.425, 10.385], [8.222, 3.935, 8.974], [1.201, 4.239, 9.254], [2.143, 2.031, 0.986], [4.408, 6.646, 1.038], [0.205, 9.371, 4.091], [4.965, 3.648, 7.78], [8.515, 5.133, 0.482], [10.19, 2.715, 0.947], [6.999, 10.144, 2.655], [1.362, 7.488, 8.553], [4.767, 8.853, 2.235], [8.25, 6.803, 7.67], [9.897, 8.059, 2.184], [9.425, 0.308, 1.865], [6.254, 9.976, 10.696], [3.162, 10.08, 3.933], [4.014, 5.519, 4.469], [5.058, 1.084, 3.01], [2.826, 2.391, 3.489], [9.723, 0.845, 7.031], [1.749, 10.176, 1.492], [10.09, 2.299, 8.996], [9.061, 0.443, 4.436], [9.614, 2.953, 5.176], [3.21, 4.321, 1.928], [5.976, 3.106, 0.561], [5.032, 7.92, 9.451], [1.272, 0.684, 5.69], [7.74, 7.7, 10.37], [10.085, 6.052, 9.431], [0.972, 3.087, 6.947], [1.339, 9.984, 7.613], [3.24, 9.995, 9.7], [1.086, 4.522, 4.123], [9.859, 8.657, 7.289], [1.075, 0.701, 9.818], [0.157, 6.589, 5.491], [9.047, 4.223, 3.063], [5.256, 1.175, 8.88], [4.363, 0.783, 0.77], [9.968, 9.75, 9.912], [4.77, 0.222, 5.751], [5.638, 8.105, 4.599], [1.357, 7.87, 0.41], [2.515, 7.235, 3.24], [8.391, 8.921, 5.051], [0.618, 5.039, 0.884], [0.52, 2.043, 3.25], [5.61, 4.798, 2.592], [9.661, 4.813, 6.89], [3.735, 3.283, 9.9], [3.337, 5.746, 9.466], [3.376, 3.084, 5.773], [6.972, 9.279, 7.708], [4.082, 9.167, 7.437], [6.836, 7.024, 2.048], [5.494, 6.673, 6.976]], "Zn": [[8.52, 9.043, 8.832], [8.7, 6.992, 1.248]], "Zr": [[4.843, 6.86, 3.069], [6.347, 0.904, 1.212], [2.843, 9.933, 6.025], [7.086, 7.56, 6.074], [9.689, 0.869, 10.694], [3.136, 1.298, 10.028], [7.382, 4.2, 1.914], [9.027, 2.831, 7.211], [1.208, 8.565, 2.449]]}}, "run_times": ["melt and quench on the learned potential PET-MAD-S 1.6, 6 runs (99 to 102 atoms): 4,271 to 7,307 s each on 4 vCPUs (AMD EPYC, Intel Xeon).", "r²SCAN+rVV10 relaxation in VASP, 6 runs (99 to 102 atoms): 439 to 1,579 s each on 16 vCPUs (AMD EPYC, Intel Xeon).", "r²SCAN response to a field in VASP, 4 runs (99 to 102 atoms): 1,212 to 2,510 s each on 16 vCPUs (AMD EPYC, Intel Xeon).", "r²SCAN+rVV10 force constants in VASP, 4 runs (99 to 102 atoms): 917 to 1,096 s each on 16 vCPUs (AMD EPYC, Intel Xeon).", "r²SCAN+rVV10 elastic constants in VASP, 6 runs (99 to 102 atoms): 1,376 to 2,802 s each on 16 vCPUs (AMD EPYC, Intel Xeon).", "HSE06 levels in VASP, 4 runs (99 to 102 atoms): 227 to 376 s each on 16 vCPUs (AMD EPYC).", "r²SCAN optical spectrum in VASP, 4 runs (99 to 102 atoms): 839 to 1,146 s each on 16 vCPUs (AMD EPYC)."]}